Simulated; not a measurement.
{"formula": "Li3Mn2TaS6", "space_group": "C2/m", "property": "refractive index and optical absorption", "method": {"name": "r²SCAN by independent particles, moved to HSE06's gap, without excitons, local fields, phonons or spin–orbit coupling", "program": "dft", "known_error": "We have no test on magnets, and in our tests on 54 other crystals with direct gaps over 1.2 eV, it missed the refractive index measured below the gap by 3% on average."}, "notes": ["HSE06 can hold up moments and open a false gap in a compound that is really a metal, as many with one d electron or a mixed valence are.", "The onsets share the error of HSE06's gap. In our tests on 44 magnetic insulators of 3d metals, HSE06 missed the measured gap, mostly an edge of absorption, by 0.7 eV on average, and was usually too wide.", "Coordinates of k are in the reciprocal axes of the conventional cell.", "The remaining notes are on the crystal's structure and ground state.", "r²SCAN can choose the wrong magnetic order, or give one to a crystal that really has none."], "caution": "Some of these results are doubtful; see the notes after them.", "values": {"refractive_index_at_long_wavelengths": 2.86, "electronic_permittivity": 8.17, "refractive_index_at_589_nm": 3.34, "refractive_index_at_589_nm_by_polarisation": {"along a": 3.29, "perpendicular to the ab plane": 3.08, "along b": 3.72}, "birefringence_at_long_wavelengths": 0.39, "birefringence_at_589_nm": 0.637, "abbe_number": null, "onset_of_direct_absorption_at_1_per_μm_eV": 1.54, "onset_above_band_gap_eV": 0.24, "onset_of_direct_absorption_at_10_per_μm_eV": 1.77, "direct_absorption_at_589_nm_per_μm": 27, "efficiency_of_an_ideal_solar_cell_0.5_μm_thick_by_direct_absorption_percent": 28.1}, "structure": {"cell": {"a": 6.282, "b": 10.882, "c": 6.369, "beta": 109.25}, "sites": [["Li", "2a", 0, 0, 0], ["Li", "4g", 0, 0.3361, 0], ["Mn", "4h", 0, 0.1673, 0.5], ["Ta", "2d", 0, 0.5, 0.5], ["S", "4i", 0.2571, 0, 0.7338], ["S", "8j", 0.2388, 0.3397, 0.7371]], "relaxed_in": "r²SCAN", "starting_structure": "a calculated one from the Alexandria database"}, "ground_state": {"method": "r²SCAN", "program": "dft", "energy_above_hull_meV_per_atom": 26, "magnetic_order": "antiferromagnetic"}, "notes_on_the_results": {"notes": ["Every transition is moved up by 0.71 eV, which makes the least direct gap 1.35 eV, as in HSE06. The band gap in HSE06 is 1.29 eV, and without phonons nothing is absorbed between the two.", "The transition across r²SCAN's least direct gap, at the zone-boundary point k = (0, 1, 0), is weak: its Kane energy 2|p|²/m is 0.21 eV, as a mean over polarisations. The first transition at that point whose mean Kane energy is 1 eV or more lies 2.66 eV higher.", "Some polarisation reaches 1 per μm at 1.37 eV, and at 1.75 eV all of them do, a spread of 0.39 eV. The first polarisation lies at 3° from a and the last nearly perpendicular to the ab plane, 83° apart.", "Up to 8 eV, the mean ε₂, smoothed by 0.1 eV, has peaks of 7.5 at 2.1 eV, 5.7 at 3.3 eV, 5.9 at 4.5 eV and 7.6 at 6.9 eV.", "Light of 589 nm lies above the direct gap, so the index there is the real part of a complex one, which we haven't tested and which can change fast with the wavelength. The mean index doesn't rise from 656 nm to 486, where it is 3.44 and 2.43, so it has no Abbe number.", "Sunlight (AM1.5G) offers 36.0 mA/cm² above the band gap of 1.29 eV, of which a film 500 nm thick on a mirror, with no reflection at its front, absorbs 30.7 by direct transitions. With only the radiative loss of a perfect absorber with that gap, a film's efficiency would be 28.1%. That is as uncertain as the absorption near the edge.", "The shift exceeds the gap that it corrects, so the strength of the absorption near the edge is uncertain. Where that absorption is strong, the index is uncertain too, even at long wavelengths. In a magnet one shift for all transitions is crude, and those within an ion's own shell, which colour many such crystals, are missing.", "The remaining notes are on the crystal's structure and ground state.", "Without a U, the gap in r²SCAN of a compound with moments on an open d shell can be several times too narrow."]}, "run_times": {"this_property": ["HSE06 single point with band energies (12 atoms, 36 k-points, bands at 4 k-points, spin-polarised): 40 s on 16 vCPUs (Intel Xeon).", "r²SCAN single point with independent-particle optics (12 atoms, 192 k-points, 101 bands, k·p interpolation between the k-points, spin-polarised): 51 s on 16 vCPUs (Intel Xeon).", "r²SCAN single point with independent-particle optics (12 atoms, 192 k-points, 1 k-point for the optics, 32 empty bands, spin-polarised): 42 s on 16 vCPUs (Intel Xeon).", "Together these used 35 vCPU-minutes."]}}